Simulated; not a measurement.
{"formula": "CuGa3P2Se2", "space_group": "P-4m2", "property": "core-level shift in X-ray photoemission", "of": {"line": "Ga 2p", "reference": "gallium, in space group 64"}, "method": {"name": "r²SCAN without spin–orbit coupling, with a core electron taken out of one atom in a supercell of 64 atoms, and the valence electrons relaxed (ΔSCF). Our own script subtracts the reference crystal's result", "program": "VASP 6.6.1, with our DFT code and pydefect 0.10.1 for a charged supercell's images", "known_error": "In our tests on 31 lines of mostly covalent crystals with a gap and no oxygen or halogen, it missed the measured shifts by 0.3 eV on average, usually too high, and by about 0.9 in diamond, AlN and ZnS, while in ionic oxides most shifts were about 1 eV too high."}, "notes": ["The hole leaves the supercell charged. The screening part includes a correction of +0.20 eV for its periodic images, with the electrons' permittivity of 9.3 to 9.7 that our DFT code gives in r²SCAN.", "Counted from the valence band's top, as the known error's measurements of such crystals are too, a shift tells as much of that top as of the atom's charge. Counted from the Fermi level, as most spectra are, the line would lie higher by up to that top's real distance from the conduction band. The top is r²SCAN's, whose error differs between kinds of state, so a small shift between two crystals with unlike tops may be the functional's.", "The sites of Ga are numbered as the structure lists them, and a value without a site is the mean over its atoms.", "A positive shift is a higher binding energy than the reference's. The initial-state part is from the level's depth in the ground state, and the screening part is positive where the hole is screened less well than in the reference. Satellites, vibrations and surfaces are left out.", "The level's depth is from the crystal's own cell, and the screening part from two runs of the supercell with the same settings, with the hole and without. There the hole's atom is a species of its own, and the others may have softer PAW files.", "The reference was calculated at its measured structure.", "The remaining notes are on the crystal's structure and ground state.", "r²SCAN puts Cu's and Ag's filled d levels too high, so such a compound's gap is typically 0.6 to 1.1 eV too narrow, and can close."], "values": {"binding_energy_from_the_valence_band_top_eV": 1117.41, "binding_energy_shift_eV": 1.01, "initial_state_part_eV": 0.33, "screening_part_eV": 0.69, "binding_energy_from_the_valence_band_top_by_site_eV": {"Ga1": 1117.34, "Ga2": 1117.45}, "binding_energy_shift_by_site_eV": {"Ga1": 0.94, "Ga2": 1.05}, "initial_state_part_by_site_eV": {"Ga1": 0.29, "Ga2": 0.35}, "screening_part_by_site_eV": {"Ga1": 0.65, "Ga2": 0.7}, "counted_from": "the valence band's top", "reference_counted_from": "the Fermi level"}, "structure": {"cell": {"a": 3.884, "c": 11.143}, "sites": [["Cu", "1a", 0, 0, 0], ["Ga", "1d", 0, 0, 0.5], ["Ga", "2f", 0.5, 0.5, 0.2578], ["P", "2g", 0, 0.5, 0.3783], ["Se", "2g", 0, 0.5, 0.8745]], "relaxed_in": "r²SCAN", "starting_structure": "a calculated one, made by putting other elements into a structure from the Materials Project or the Crystallography Open Database and relaxing it with the learned potential PET-OMat"}, "ground_state": {"method": "r²SCAN", "program": "our DFT code", "energy_above_hull_meV_per_atom": 8, "magnetic_order": "none"}, "run_times": {"this_property": ["Our DFT code, r²SCAN DFPT permittivity and Born charges with their ground state (8 atoms, 196 k-points, further k-points of its own for the field's response): 40 s on 16 vCPUs (AMD EPYC).", "pydefect, image-charge correction: 2 s on 4 vCPUs (Intel Xeon).", "Its runs, timed or not, include those on its reference."]}}